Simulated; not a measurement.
{"formula": "Rb2NaHoF6", "space_group": "I4/m", "property": "point defect", "of": {"defect": "Mg on Na's site"}, "method": {"name": "DD-RSH-CAM supercell at one k-point, with the atoms held where r²SCAN left them after a search in PBEsol, and corrected for its size", "program": "VASP 6.6.1, with our DFT code for the band gap and the permittivities, and pydefect 0.10.1 for the correction", "known_error": "Seventeen donors' levels were 0.19 eV from measured ones on average, but the six deeper than 0.1 eV were 0.4 off and the worst 1.7."}, "notes": ["Charges from +1 to −1 were calculated, in a supercell of 60 atoms whose images lie 10.8 Å apart. There, at one mean-value k-point, away from Γ, VASP relaxed ten defect structures with PBEsol, and then, with r²SCAN, the best at each charge that the defect held. A relaxation stops, often at its first step in the second functional, once it is predicted to gain under 4 meV more in the first or 8 meV in the second, and that gain is counted. One that runs out of steps may have up to 50 meV left. The size correction (after Kumagai and Oba) uses a static permittivity of 8.1 to 9.1 by axis.", "This Mg has its usual valence at a charge of +1, so at −1 the last electrons may be trapped on the host's atoms beside it, or lie in its own 3s shell. Only the nearest neighbours are listed, so longer bonds may be left out.", "In our tests on seven alkali halides, DD-RSH-CAM's gap was within 0.45 eV of the measured one in five, and 0.8 and 1.3 eV too wide in the two fluorides. So this gap may be too wide, and levels may lie nearer one edge or both than is given.", "The remaining notes are on the crystal's structure and ground state.", "Ho is calculated as trivalent, with its 4f electrons held in the core, so their moment and levels are left out. Its PAW file is pslibrary's, regenerated with an added f projector that was set by agreement with VASP.", "The gap in r²SCAN is usually too narrow, but the 4f levels that are left out, above all Pr's and Tb's, can really lie inside a wide gap, and make the real one narrower still."], "caution": "Some of these results are doubtful; see the notes after them.", "values": {"host_band_gap_eV": 13.21, "stable_charges": [1, -1], "further_charges_may_be_stable": true, "transition_levels": [{"charges": "+1/-1", "above_valence_band_eV": 12.03, "below_conduction_band_eV": 1.18}]}, "structure": {"cell": {"a": 6.21, "c": 8.842}, "sites": [["Rb", "4d", 0, 0.5, 0.25], ["Na", "2a", 0, 0, 0], ["Ho", "2b", 0, 0, 0.5], ["F", "4e", 0, 0, 0.2569], ["F", "8h", 0.2311, 0.2824, 0]], "relaxed_in": "r²SCAN", "starting_structure": "a calculated one from the Materials Project"}, "ground_state": {"method": "r²SCAN", "program": "our DFT code", "energy_above_hull_meV_per_atom": 0, "magnetic_order_without_4f_moments": "none"}, "notes_on_the_results": {"notes": ["VASP then ran DD-RSH-CAM on three of the defect's structures and on the perfect cell, with the atoms held. Those are the states that were stable in r²SCAN or might become so, and the hybrid hasn't tested any other charge. The valence-band top is the perfect cell's highest level, moved by r²SCAN's step from its k-point to the true top, and the gap of 13.2 eV is DD-RSH-CAM's by our DFT code. The 4f electrons of Ho are held in the core, so any band edge, level or trapping that they would bring is left out. DD-RSH-CAM's share of exact exchange falls from 100% at short range to 48% at long range, which is the inverse of the crystal's electronic permittivity, and is half way between at 0.3 Å.", "As the Fermi level rises through the gap, the defect's charge goes from +1 to −1. (+1/−1) lies 12.03 eV above the valence-band top and 1.18 eV below the conduction-band bottom. It takes more than one electron at once (negative U), and there the charge 0 lies 0.25 eV higher.", "Counting from the valence-band top, the study from r²SCAN's energies, in HSE06's gap of 8.9 eV, has (+1/0) at 8.10 eV. That puts (+1/0) 0.79 eV below HSE06's conduction-band bottom. That study's energy at a charge of 0 isn't plain r²SCAN's, whose self-interaction tends to spread a carrier. The trapped electron's energy is taken from its orbital, as calculated in the same structure without that carrier.", "At a charge of +1, it has 6 F at 2.03 Å, where Na had 6 F at 2.27 Å. At a charge of −1, it has 3 F at 2.05 to 2.12 Å, where Na had 6 F at 2.27 Å (of which 3 F are now 2.58 to 3.05 Å away), and lies 0.8 Å off the site, and one F atom has moved 1.6 Å off its site.", "With self-interaction taken out, the study in r²SCAN traps an electron 0.79 eV from the conduction-band bottom, at a charge of 0. Methods can differ by half an eV or more on such a carrier, even on one structure.", "At a charge of −1 the extra electrons spread widely from each of the search's usual starting structures that settled in PBEsol, whose conduction band lies too low. So three distorted starting structures were relaxed again at a k-point where that band lies 0.77 eV higher. The lowest structure that kept those electrons localised was relaxed in r²SCAN at the usual k-point, and kept them there too.", "No starting structure put a second electron into the first one's distortion, so a state with two may lie lower than any here, which would deepen its level or add one."]}, "run_times": {"this_property": ["Our DFT code, r²SCAN DFPT permittivity and Born charges with their ground state (10 atoms, 4×4×4 k-mesh): 36 s on 16 vCPUs (AMD EPYC).", "Our DFT code, RPA@r²SCAN dielectric matrix at one q-point with its ground state (10 atoms, 4 k-points, 711 empty bands, 150 eV screening cutoff): 23 s on 16 vCPUs (Intel Xeon).", "Our DFT code, DD-RSH-CAM single point (10 atoms, 3×3×3 k-mesh): 15 s on 16 vCPUs (Intel Xeon).", "Our DFT code, DD-RSH-CAM's screened stand-in single point with band energies (10 atoms, 3×3×3 k-mesh, bands at 3 k-points): 27 s on 16 vCPUs (Intel Xeon).", "Our DFT code, r²SCAN single point (10 atoms, 4×4×4 k-mesh): 11 s on 4 vCPUs (Intel Xeon).", "Our DFT code, HSE06 single point with band energies (10 atoms, 3×3×3 k-mesh, bands at 3 k-points): 26 s on 16 vCPUs (Intel Xeon).", "Our DFT code, r²SCAN single point with band energies (10 atoms, 5×5×5 k-mesh, bands at 4 k-points): 11 s on 4 vCPUs (Intel Xeon).", "Our DFT code, r²SCAN DFPT Γ-point phonons, permittivity and Born charges with their ground state (10 atoms, 4×4×4 k-mesh): 1.8 min on 16 vCPUs (AMD EPYC).", "pydefect, finite-size charge corrections, 15 runs: 2 to 3 s each on 4 vCPUs, summing to 38 s.", "Its runs, timed or not, include those on the perfect crystal, and the semilocal search for the defect's structures."]}}